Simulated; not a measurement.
{"formula": "BaCa2As2", "space_group": "P-3m1", "property": "Bader charges", "method": {"name": "r²SCAN+rVV10, with Bader's analysis of the density", "program": "our DFT code", "known_error": "In our tests on over 100 crystals, our DFT code's and VASP's mean charges of an element differed by 0.01 e in the median, and by about 0.3 e at most, in perchlorates, where our DFT code's match a calculation with all the electrons."}, "notes": ["A Bader charge is not an oxidation state: in a salt it's usually smaller, and in an alloy it also counts how the atoms share the space.", "Our own script averages the atoms' charges, and gives any maximum of the density on a bond between two like atoms of a non-metal or metalloid to those atoms.", "The remaining notes are on the crystal's structure and ground state.", "The gap in r²SCAN+rVV10 is typically 20 to 30% too narrow, by our tests."], "values": {"mean_charges_e": {"Ba": 1.35, "Ca": 1.39, "As": -2.06}, "mean_basin_volumes_Å3": {"Ba": 29.9, "Ca": 16.2, "As": 50.0}}, "structure": {"cell": {"a": 4.859, "c": 7.948}, "sites": [["Ba", "1a", 0, 0, 0], ["Ca", "2d", "1/3", "2/3", 0.3622], ["As", "2d", "1/3", "2/3", 0.7442]], "relaxed_in": "r²SCAN+rVV10", "starting_structure": "a calculated one, made by putting other elements into a structure from the Materials Project or the Crystallography Open Database and relaxing it with the learned potential PET-OMat"}, "ground_state": {"method": "r²SCAN+rVV10", "program": "our DFT code", "energy_above_hull_meV_per_atom": 0, "magnetic_order": "none"}, "run_times": {"this_property": ["Our DFT code, r²SCAN+rVV10 single point with Bader charges (5 atoms, 288 k-points): 10 s on 4 vCPUs (AMD EPYC)."]}}